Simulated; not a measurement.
{"fragment": "SiFI", "formula": "SiFI", "face": "NiSi(010)", "about": "Part of a network of reactions for the thermal atomic layer deposition of NiSi on itself. The slab was cut from the crystal at rev-vdW-DF2's lattice (a = 5.156, b = 3.364, c = 5.600 Å), and is 6.7 Å thick, with its lowest 40% of atoms held and Ni and Si outermost. In rev-vdW-DF2 its surface energy is 16% above that of the lowest face that was tried, (111), at chemical potentials midway between those of the film's equilibria with its two neighbouring solids. In rev-vdW-DF2's tests of this slab with Cl, CO and an adatom, a finer k-mesh than the energies' moved an energy of adsorption by up to 0.01 eV (0.9%), a wider cell (where the site was the same) by 0.05 eV (3.9%), and more held layers by 0.03 eV (2.3%), where the percentages are of those energies' mean size. Large adsorbates in the wide cell also shift the top atoms sideways, by up to 0.5 Å, which those tests don't cover. ", "method": "Plane-wave PAW DFT. rev-vdW-DF2 made the structures and vibrations, from starts that learned potentials proposed, and r²SCAN+rVV10, optB88-vdW and RPBE are single points on those structures. optB88-vdW is close kin to rev-vdW-DF2, so their agreement shows little, and RPBE has no dispersion, so it binds large fragments too weakly. A star marks what is adsorbed. Each fragment is alone in its cell on a clean face, where a film that grows is crowded and rough. Energies are electronic, with no zero-point energy unless they say so. The slab is Ni40Si40, with its lowest 32 atoms held, in a cell of 1.16 nm² by 22.5 Å, with a dipole correction. Its k-mesh is 2×2 shifted for structures and 3×3 shifted for energies, which are extrapolated from a Gaussian smearing of 0.2 eV. Each energy had a search for lower electronic states. rev-vdW-DF2's also tested for a magnet, and the other methods have spin only where it found one. Free molecules and solids were relaxed in rev-vdW-DF2 too, in cells and meshes of their own, and each method has one cutoff for them and the slab. Atoms count as bonded within 1.22 times the sum of their covalent radii plus 0.1 Å, and hollows of different stacking aren't told apart. Wavenumbers are with the slab held still, so by the reduced mass the stretch of a bond to one of its atoms is too low, by up to about half where that atom is much the lighter.", "search": "The learned potential PET-MAD relaxed 112 starts, which were made by docking it at random sites. It then tried 64 changes to the lowest. Another learned potential relaxed 144 more starts. DFT relaxed 4 of the proposed structures.", "known_errors": ["Against 9 binding energies of H, O and small molecules on Ru, Rh and Ir, derived from measurements, the mean absolute error was 0.33 eV (29% of the mean size) in rev-vdW-DF2, 0.49 (43%) in r²SCAN+rVV10, 0.33 (29%) in optB88-vdW and 0.29 (25%) in RPBE. In rev-vdW-DF2, all of them were too strong. RPBE's error is mostly that of NH₃ and two alkanes, which it binds too weakly or not at all. In rev-vdW-DF2, 7 differences between them of over 0.2 eV (0.61 on average) were 25% off, and 100% had the right sign. So rev-vdW-DF2 missed our pass mark (0.2 eV and 25%, with differences under 50% off and 85% right in sign). Trends between faces are barely tested. No measured case had a halogen, a precursor or a large ligand, or was on Mo or a compound.", "A random 75 early fragments were searched again, about three times as hard and from another seed. In rev-vdW-DF2 that found a state over 0.1 eV lower (3% of a mean formation energy) in 6 of them, by at most 0.8 eV. The larger ones among them had had about 50 to 65 starts on PET-MAD, where later ones have 112."], "first_starts_that_became_something_else_on_PET-MAD": {"SiF* + I*": 41, "F* + I* + Si*": 7, "SiI* + F*": 6}, "formation_energy_eV": {"reaction": "HF(g) + SiH4(g) + HI(g) → SiFI* + 3 H2(g)", "rev-vdW-DF2": -3.32, "r²SCAN+rVV10": -3.6, "optB88-vdW": -3.33, "RPBE": -2.45, "range": "1.15 eV, 36% of their mean size (0.28 eV without RPBE)", "signs": "agree"}, "in_rev-vdW-DF2": {"bonded": "Si to 2 Si; I to 1 Ni", "bonds_to_the_slab_Å": {"Si2–Si(s)": [2.33, 2.35], "I3–Ni(s)": [2.67]}, "own_bonds_Å": {"F1–Si2": 1.61, "Si2–I3": 2.57}, "bader_charge_e": -0.19, "bader_charges_e": {"F1": -0.86, "Si2": 1.02, "I3": -0.35}, "work_function_eV": {"clean": 5.01, "with_it": 5.04}, "d_band_centre_of_the_bonded_atoms_when_clean_eV": -1.77, "largest_move_of_a_slab_atom_Å": 0.24, "wavenumbers_cm-1": "37 54 81 107 138 201 310 345 824", "poses_and_their_eV_above_it_on_the_structures_mesh": [["Si to 2 Si; I to 1 Ni", 0.0], ["Si to 2 Si; I to 1 Ni", 0.17], ["Si to 2 Ni and 1 Si; I to 1 Si", 0.29]], "structure_Å": "F1 0.00 0.00 2.95; Si2 0.84 0.51 1.67; I3 2.90 1.72 2.60; Si(s) 2.01 -0.66 0.03; Si(s) -0.17 1.92 0.07; Ni(s) 3.58 1.11 0.08"}, "doubts": ["Some of these results are doubtful; see the notes after them."], "notes_on_the_results": {"doubts": ["In DFT 1 of its 4 starts didn't stay whole, and the lowest of those became SiF* + I*, so this minimum may be a high and short-lived one, whose energy is no guide to how strongly the face binds it."]}, "run_times": ["a search for a fragment's poses with the learned potential PET-MAD (83 atoms): 554 s on 16 vCPUs (AMD EPYC).", "relaxations with a learned potential, and not DFT (83 atoms): 28 s on one shared H100.", "rev-vdW-DF2 relaxation of a slab, 5 runs (80 to 83 atoms): 40 to 144 s each on 16 vCPUs (AMD EPYC, Intel Xeon).", "rev-vdW-DF2 single point on a slab, with a search for lower electronic states, 3 runs (80 to 83 atoms): 25 to 299 s each on 16 vCPUs (AMD EPYC, Intel Xeon).", "r²SCAN+rVV10 single point on a slab, with a search for lower electronic states, 2 runs (80 to 83 atoms): 243 to 274 s each on 16 vCPUs (Intel Xeon).", "optB88-vdW single point on a slab, with a search for lower electronic states, 2 runs (80 to 83 atoms): 39 to 48 s each on 16 vCPUs (AMD EPYC, Intel Xeon).", "RPBE single point on a slab, with a search for lower electronic states, 2 runs (80 to 83 atoms): 28 to 46 s each on 16 vCPUs (AMD EPYC).", "rev-vdW-DF2 force constants of an adsorbate by finite differences in the DFT code (83 atoms): 250 s on 16 vCPUs (AMD EPYC)."]}